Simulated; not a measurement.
{"formula": "TiPt6In", "space_group": "P4/mmm", "property": "electric field gradients and quadrupole couplings", "method": {"name": "r²SCAN", "program": "dft", "known_error": "These runs use's own PAW data, which differ from the ground state's."}, "notes": ["The gradients are for atoms at rest. Vzz is the tensor's principal value of largest size. A coupling is the size of eQVzz/h, for the isotope's tabulated quadrupole moment Q (Stone, IAEA, INDC(NDS)-0833, 2021). A site's number counts its element's sites in the structure's order.", "Spin–orbit coupling is left out, which can move the gradients at and beside Pt and In. In our tests it moved some heavy elements' by next to nothing, and Bi's in Bi₂Se₃ by over half."], "caution": "Some of these results are doubtful; see the notes after them.", "values": {"sites": {"Ti": {"Vzz_1e21_V_per_m2": -0.15, "asymmetry": 0.0, "isotope": "49Ti", "quadrupole_coupling_size_MHz": 0.882, "highest_NQR_line_MHz": 0.189}, "Pt1": {"Vzz_1e21_V_per_m2": -8.17, "asymmetry": 0.0, "Vzz_axis": "along c"}, "Pt2": {"Vzz_1e21_V_per_m2": -9.76, "asymmetry": 0.0, "Vzz_axis": "along c"}, "Pt3": {"Vzz_1e21_V_per_m2": -10.9, "asymmetry": 0.03, "Vzz_axis": "at right angles to c"}, "In": {"Vzz_1e21_V_per_m2": 2.75, "asymmetry": 0.0, "isotope": "115In", "quadrupole_coupling_size_MHz": 51.3, "highest_NQR_line_MHz": 8.54}}}, "structure": {"cell": {"a": 3.963, "c": 7.945}, "sites": [["Ti", "1a", 0, 0, 0], ["Pt", "1c", 0.5, 0.5, 0], ["Pt", "1d", 0.5, 0.5, 0.5], ["Pt", "4i", 0, 0.5, 0.2377], ["In", "1b", 0, 0, 0.5]], "relaxed_in": "r²SCAN", "starting_structure": "a calculated one from the Alexandria database"}, "ground_state": {"method": "r²SCAN", "program": "dft", "energy_above_hull_meV_per_atom": 0, "magnetic_order": "none"}, "notes_on_the_results": {"notes": ["By Löwdin's projections in the DFT code, Pt1's d orbitals hold 8.93 electrons, and dxy + dx²−y² − (dxz + dyz)/2 − dz² is +0.01, with z along the axis of Vzz; Pt2's d orbitals hold 9.06 electrons, and dxy + dx²−y² − (dxz + dyz)/2 − dz² is +0.05, with z along the axis of Vzz; Pt3's d orbitals hold 8.98 electrons, and dxy + dx²−y² − (dxz + dyz)/2 − dz² is +0.03, with z along the axis of Vzz. These counts move charge from anions to cations, so they compare only between sites with like neighbours, and to about 0.03 electron. A positive imbalance makes Vzz more positive, but uneven p orbitals, which aren't counted, often outweigh it.", "The gradient at Pt1, Pt2 and Pt3 is what is left of large parts that cancel.", "At Ti and In, a coarser mesh of k-points may change the gradient by up to a quarter, or by 0.04 × 10²¹ V/m² where it is small.", "We haven't compared a gradient at Pt1, Pt2 and Pt3 with measurement, so the known error doesn't cover it."]}, "run_times": {"this_property": ["r²SCAN single point with electric field gradients (8 atoms, 3,150 k-points): 64 s on 4 vCPUs (Intel Xeon).", "r²SCAN single point with electric field gradients on a coarser k-mesh as a check (8 atoms, 1,536 k-points): 30 s on 4 vCPUs (Intel Xeon).", "r²SCAN single point (8 atoms, 810 k-points): 18 s on 4 vCPUs (AMD EPYC).", "Together these used 7.5 vCPU-minutes."]}}